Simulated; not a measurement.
{"formula": "CaZn2Si2O7·H2O", "space_group": "Aea2", "property": "lattice thermal conductivity", "of": {"temperature_K": 600}, "method": {"name": "the phonons' Boltzmann equation with three-phonon, four-phonon and isotope scattering, and wave-like tunnelling between branches, on forces from r²SCAN", "program": "The DFT code, phono3py 4.13 and FourPhonon 1.3, with our own scripts for the force constants", "known_error": "In our tests near 300 K, some in PBEsol, crystals that were too anharmonic for this method or had imaginary modes came out at 0.3 to 4 times the measured value."}, "notes": ["An element's sites are numbered in the order in which the structure lists them.", "Wavevectors q are in the reciprocal axes of the conventional cell.", "The remaining notes are on the crystal's structure and ground state.", "The gap in r²SCAN is typically 20 to 30% too narrow, by our tests."], "caution": "Some of these results are doubtful; see the notes after them.", "values": {"conductivity_W_per_m_K": null}, "structure": {"cell": {"a": 12.492, "b": 6.292, "c": 8.537}, "sites": [["Ca", "4a", 0, 0, 0], ["Zn", "8b", 0.2472, 0.2421, 0.3824], ["H", "8b", 0.0469, 0.421, 0.8392], ["Si", "8b", 0.1183, 0.0038, 0.6227], ["O", "4a", 0, 0, 0.2684], ["O", "4a", 0, 0, 0.7133], ["O", "8b", 0.122, 0.3014, 0.0042], ["O", "8b", 0.128, 0.2243, 0.5272], ["O", "8b", 0.2069, 0.4936, 0.2628]], "relaxed_in": "r²SCAN", "starting_structure": "a measured one from the Crystallography Open Database"}, "ground_state": {"method": "r²SCAN", "program": "dft", "energy_above_hull_meV_per_atom": 2, "magnetic_order": "none"}, "notes_on_the_results": {"notes": ["The conductivity isn't settled, since the calculation gives its phonons a mean width of 19.0% of their frequencies, counting none as over 100%, which is too wide for the method, whose limit is 8%. That width may be the method's error, since the crystal has stiff bonds, with phonons up to 3490 cm⁻¹, and where such bonds swing, as in a molecular ion, this method can overstate four-phonon scattering. Without four-phonon scattering, whose calculated rates are unsure once they are so high, the mean width would be 4.1%. The fitted force constants give no imaginary phonon.", "The solution itself came to 1.60 W/(m K), as a mean over directions. That and the figures below may be far off, and count as no values. In our tests, crystals that were too anharmonic mostly came out at 0.4 to 0.9 times their measured conductivities, but CuI at 4 times. The force constants were fitted to the forces in 70 randomly displaced supercells, with Born charges found by perturbation theory with r²SCAN.", "By direction, the solution came to 1.57 W/(m K) along a, 1.61 along b and 1.61 along c.", "The heat capacity is 3.10 MJ/(m³ K). In displacements as large as classical thermal motion's, the cubic forces are 22% of the harmonic ones. The strongest bonds set that figure, which says little of a loosely held atom. Over all the modes, most of which carry little heat, the phonons' widths are on average 19.0% of their frequencies, and would be 4.1% without four-phonon scattering. Four-phonon collisions make 48% of the scattering of those that carry the heat.", "Half of the heat is carried by phonons below 54 cm⁻¹, and nine tenths below 187, in a spectrum that reaches 3490 and whose widest gap runs from 1696 to 3464. Half is carried by free paths of over 8.5 nm, in modes that hold 0.42% of the heat capacity. Half is carried by phonons that are faster than 3.1 km/s, and half by those that live longer than 2.7 ps. These medians follow whichever modes still carry the heat, so more scattering can raise them.", "By frequency, in steps of 50 cm⁻¹ from zero, the shares of the heat are 47, 34, 5, 4, 2 and 3%, with 5% above 300. By branch, counted from the lowest at each wavevector, the first 6 carry 36, 29, 6, 7, 4 and 2%, and the other 84 together 18%.", "These are the 8 modes with the largest shares of the heat on this mesh of 210 wavevectors, each with its number of equivalent wavevectors, its frequency, speed and lifetime, and their joint share: branch 1 at q = (1/3, 1/7, 0), ×4, 38 cm⁻¹, 3.4 km/s, 7.7 ps, 4.9%; branch 2 at q = (0, 1/7, 0), ×2, 26 cm⁻¹, 3.5 km/s, 13 ps, 4.5%; branch 1 at q = (0, 1/7, 0), ×2, 25 cm⁻¹, 3.3 km/s, 14 ps, 4.4%; branch 1 at q = (1/3, 0, 0), ×2, 29 cm⁻¹, 3.1 km/s, 12 ps, 4.2%; branch 1 at q = (1/3, 1/7, 1/5), ×8, 46 cm⁻¹, 3.0 km/s, 4.3 ps, 3.6%; branch 2 at q = (1/3, 0, 0), ×2, 33 cm⁻¹, 3.3 km/s, 8.4 ps, 3.3%; branch 2 at q = (0, 1/7, 1/5), ×4, 37 cm⁻¹, 3.2 km/s, 6.1 ps, 3.2%; branch 1 at q = (0, 1/7, 1/5), ×4, 37 cm⁻¹, 3.2 km/s, 5.7 ps, 3.0%. The modes nearest Γ also stand for the longer waves that the mesh misses, so their shares, and those of the lowest frequencies, depend on the mesh. The four-phonon rates are sampled at random, so the lifetime and share of a mode that is scattered mostly that way can be far off.", "It would be 69% higher without four-phonon scattering, the same with one isotope of each element, and the same by relaxation times. Tunnelling between modes gives 56% of it, or 0.90 W/(m K), which is left out of the shares of the heat above. Our own correction for the longest sound waves, which phono3py's mesh samples poorly, gives 9% of the conductivity. In grains of 100 nm, whose walls scatter every phonon, it is 1.50 W/(m K), or 94% as much. That includes 0.90 W/(m K) of tunnelling, which was calculated again with the walls' scattering added to the modes' widths. Of the heat in those grains, tunnelling aside, half is carried below 58 cm⁻¹ and nine tenths below 212, and the lowest three branches carry 66%. With tunnelling, the conductivity within such a grain is 1.47 W/(m K) along a, 1.50 along b and 1.53 along c. Tunnelling isn't calculated again for the mean values without four-phonon scattering and with one isotope of each element, but is held at 0.90 W/(m K).", "By the fitted force constants, the lowest optical mode at Γ is 59 cm⁻¹, with 52% of its kinetic energy on O (25% on O5 and 12% on O4), 35% on Zn and 11% on Si; and the lowest mode of the waves that double the cell, at q = (1/2, 0, 0), is 42 cm⁻¹, moving the atoms mostly along b, with 37% of its kinetic energy on O, 37% on Zn and 15% on Si. A mode can be low because its atoms are heavy, so these shares needn't show which atom is held most loosely.", "At 600 K its phonons are strongly damped. Heat then also shifts their frequencies, which is left out, and can change the value by a third or more. The widths and the four-phonon share may be too high, and the conductivity too low, since the crystal has stiff bonds, with phonons up to 3490 cm⁻¹, and where such bonds swing, as in a molecular ion, this method can overstate four-phonon scattering. Hydrogen's zero-point motion is large, and its effect on the force constants is left out. In our test, r²SCAN gave LiH 1.5 times its measured conductivity, and NaH 3 times a pressed pellet's.", "A separate calculation of its harmonic spectrum, by frozen waves, found no imaginary mode at its own wavevectors."]}, "run_times": {"this_property": ["Drawing of randomly displaced supercells: 3 s on 4 vCPUs (AMD EPYC).", "r²SCAN single point, 68 runs: from 7 s (120 atoms, 2 k-points) to 33 s (150 atoms, 2×2×2 k-mesh) on 16 vCPUs (AMD EPYC), summing to 15 min.", "r²SCAN single point, 6 runs (90 atoms, 2 k-points): 15 to 16 s each on 4 vCPUs (AMD EPYC), summing to 91 s.", "r²SCAN DFPT permittivity and Born charges with their ground state (30 atoms, 30 k-points, further k-points of its own for the field's response): 20 s on 16 vCPUs (AMD EPYC).", "phono3py and FourPhonon, phonon Boltzmann transport with three-phonon scattering and randomly sampled four-phonon processes, after a fit of force constants to given forces (30 atoms, 210 three-phonon q-points): 9.7 min on 16 vCPUs (AMD EPYC).", "Together these used 6.7 vCPU-hours."]}}